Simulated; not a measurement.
{"formula": "CeNiP", "space_group": "P6_3/mmc", "property": "orbital make-up of the electronic states", "method": {"name": "r²SCAN, with Löwdin's projections of the states", "program": "our DFT code", "known_error": "In our tests on 61 crystals, our DFT code and VASP agreed within 0.05 eV on a centre and 1 point on a share nine times in ten, but another choice of orbitals often changes a share by 10 to 60% of itself, and typically moves a centre by 0.1 eV, or by 0.3 for an early metal's d and 0.7 for a metal's p."}, "notes": ["Our DFT code projects the states on free atoms' orbitals, made orthogonal by Löwdin's method, and our own script averages over energy, so counts and shares are approximate.", "A shell's centre is the mean energy of the middle 80% of its filled states, over all its element's atoms, and its marks are the means around their 10% and 90% points. Its count includes its share of the bonds, so a formally empty shell has one too.", "Energies are from the Fermi level, and states are counted down to −12 eV, or −17 for Ce 5d and P 3p. A shell may have gaps between its marks, so its centre is a mean and needn't be a level. Weight in a distant band can pull a mark far out, and the centre too.", "Densities of states are of both spins, and are converged to about 5%, except beside narrow peaks and in dips. Those at the Fermi level are averaged over about 0.1 eV, so beside a steep edge they take in its tail.", "The rest of the states lies in shells that aren't named, such as most elements' outer s, or in no orbital, as between the atoms. Most metals' empty p shells aren't projected on, so their neighbours' counts and shares take in part of that weight.", "The d shell of Ce is wide enough to take in part of the neighbours' states, so its weight in the filled states and at the Fermi level can be too high.", "These states are calculated without spin–orbit coupling, which would split Ce 4f.", "The remaining notes are on the crystal's structure and ground state.", "r²SCAN leaves the 4f electron of trivalent Ce at the Fermi level, which can make an insulator a metal. A partly filled 4f shell has several states in r²SCAN, and a calculation can end in one that is up to 0.1 eV per atom above the lowest.", "r²SCAN can give a metal moments that are too large, or that the real one lacks, and can choose the wrong order."], "structure": {"cell": {"a": 3.944, "c": 16.009}, "sites": [["Ce", "2a", 0, 0, 0], ["Ce", "2b", 0, 0, 0.25], ["Ni", "4f", "1/3", "2/3", 0.1248], ["P", "4f", "1/3", "2/3", 0.6261]], "relaxed_in": "r²SCAN", "starting_structure": "a calculated one from the Materials Project"}, "values": {"filled_shells": {"Ce 5d": {"electrons_per_atom": 2.4, "centre_eV": -2.93, "lower_mark_eV": null, "upper_mark_eV": -0.5}, "Ce 4f": {"electrons_per_atom": 1.1, "centre_eV": -0.66, "lower_mark_eV": -2.6, "upper_mark_eV": -0.1}, "Ni 3d": {"electrons_per_atom": 8.8, "centre_eV": -2.2, "lower_mark_eV": -3.9, "upper_mark_eV": -1.1}, "P 3p": {"electrons_per_atom": 3.8, "centre_eV": -3.72, "lower_mark_eV": -5.4, "upper_mark_eV": -1.1}}, "states_at_the_fermi_level_per_eV_per_atom": 0.74, "mean_states_per_eV_per_atom_in_ranges_from_the_fermi_level": {"−1.5 to 0 eV": 0.91, "−0.3 to 0 eV": 0.75, "0 to 0.3 eV": 1.12, "0 to 1.5 eV": 2.8}, "shares_at_the_fermi_level_percent": {"Ce 4f": 70, "Ce 5d": 16, "Ni 3d": 6, "P 3p": 3, "the rest": 4}, "states_at_the_fermi_level_per_eV_per_atom_of_its_element": {"Ce 5d": 0.36, "Ce 4f": 1.57, "Ni 3d": 0.14, "P 3p": 0.07}}, "ground_state": {"method": "r²SCAN", "program": "our DFT code", "energy_above_hull_meV_per_atom": 7, "magnetic_order": "ferromagnetic"}, "notes_on_the_results": {"notes": ["Part of Ce 5d lies far down, among the s bands, which pull its lower mark down to −8.4 eV, so that isn't given as a value.", "Within 1.5 eV of the Fermi level the density of states, per eV and atom and averaged over about 0.1 eV, is highest (3.66) at +1.00 eV. Within 1.5 eV of the Fermi level it is lowest (0.41) at −0.65 eV.", "The remaining notes are on the crystal's structure and ground state.", "The crystal lies 7 meV per atom above another structure of this formula, in space group P6_3/mmc too but with its atoms arranged differently."]}, "run_times": {"this_property": ["Our DFT code, r²SCAN single point with density of states (12 atoms, 300 k-points, 1,444-point k-mesh for the density of states, spin-polarised): 45 s on 16 vCPUs (AMD EPYC)."]}}